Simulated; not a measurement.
{"formula": "LaIrPH", "space_group": "P4/nmm", "property": "electric field gradients and quadrupole couplings", "method": {"name": "r²SCAN", "program": "dft", "known_error": "These runs use's own PAW data, which differ from the ground state's."}, "notes": ["The gradients are for atoms at rest. Vzz is the tensor's principal value of largest size. A coupling is the size of eQVzz/h, for the isotope's tabulated quadrupole moment Q (Stone, IAEA, INDC(NDS)-0833, 2021).", "Spin–orbit coupling is left out, which can move the gradients at and beside Ir. In our tests it moved some heavy elements' by next to nothing, and Bi's in Bi₂Se₃ by over half.", "Our tests had no ²H."], "caution": "Some of these results are doubtful; see the notes after them.", "structure": {"origin_choice": 2, "cell": {"a": 3.953, "c": 8.416}, "sites": [["La", "2c", 0.25, 0.25, 0.3205], ["Ir", "2a", 0.75, 0.25, 0], ["P", "2c", 0.25, 0.25, 0.8403], ["H", "2b", 0.75, 0.25, 0.5]], "relaxed_in": "r²SCAN", "starting_structure": "a calculated one, made by putting other elements into a structure from the Materials Project or the Crystallography Open Database and relaxing it with the learned potential PET-OMat"}, "values": {"sites": {"La": {"Vzz_1e21_V_per_m2": -2.28, "asymmetry": 0.0, "isotope": "139La", "quadrupole_coupling_size_MHz": 11.3, "highest_NQR_line_MHz": 2.43}, "Ir": {"Vzz_1e21_V_per_m2": -8.46, "asymmetry": 0.0, "Vzz_axis": "along c", "isotope": "191Ir", "quadrupole_coupling_size_MHz": 167, "highest_NQR_line_MHz": 83.5}, "P": {"Vzz_1e21_V_per_m2": -3.16, "asymmetry": 0.0}, "H": {"Vzz_1e21_V_per_m2": 0.01}}}, "ground_state": {"method": "r²SCAN", "program": "dft", "energy_above_hull_meV_per_atom": 57, "magnetic_order": "none"}, "notes_on_the_results": {"notes": ["By Löwdin's projections in the DFT code, Ir's d orbitals hold 8.01 electrons, and dxy + dx²−y² − (dxz + dyz)/2 − dz² is −0.09, with z along the axis of Vzz. These counts move charge from anions to cations, so they compare only between sites with like neighbours, and to about 0.03 electron. A positive imbalance makes Vzz more positive, but uneven p orbitals, which aren't counted, often outweigh it.", "The gradient at Ir is less sure than the known error says.", "At La, P and H, a coarser mesh of k-points may change the gradient by up to a quarter, or by 0.04 × 10²¹ V/m² where it is small.", "At H the asymmetry comes out as 0.00, and 2H's coupling and highest NQR line as 0.0006 and 0.0004 MHz. Only Vzz is given as a value, and it shows only that the gradient is near zero, since in a metal so small a one may be mostly the k-mesh's noise."]}, "run_times": {"this_property": ["r²SCAN single point with electric field gradients (8 atoms, 3,072 k-points): 53 s on 4 vCPUs (Intel Xeon).", "r²SCAN single point with electric field gradients on a coarser k-mesh as a check (8 atoms, 1,440 k-points): 28 s on 4 vCPUs (Intel Xeon).", "r²SCAN single point (8 atoms, 648 k-points): 23 s on 4 vCPUs (Intel Xeon).", "Together these used 6.9 vCPU-minutes."]}}